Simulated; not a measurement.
{"material": "amorphous Al₇₈Ta₂₂ oxide", "family": "amorphous high-κ oxides", "design": {"base": "Al", "second": "Ta", "second_percent": 22, "third": null, "third_percent": 0, "fourth": null, "fourth_percent": 0, "nitrogen": 0}, "nominal_atomic_percent": {"Al": 28.68, "O": 63.24, "Ta": 8.09}, "method": "One cell of this glass, which learned potentials quenched from the melt and DFT then relaxed. One cell's values scatter about the glass's. Springs kept the hot anions from pairing. So fast a quench leaves more disorder than a real glass has, and the composition may really crystallise or unmix. VASP then calculated the cells in r²SCAN+rVV10 at one k-point, without spin. A cell counts as relaxed if no force is over 0.15 eV/Å. A learned potential proposes how the ions follow a strain or a field, and directions in which it slides are pinned. That can leave one cell's modulus a fifth too high. The moduli are Voigt's averages, an upper bound. Neighbours are counted within 1.32 times the cation's usual distance to its three nearest anions, and their means are over the cations. The mean bond length averages each kind of bond's median. The formation energy is from the elements' crystals and molecules, whose runs had their own cutoff and k-meshes, with no correction. The electrons' responses are plain r²SCAN's. The spectrum is of independent electrons on a finer mesh, with the empty bands raised by HSE06's shift. Tauc's line is fitted where α is 30,000 to 200,000 per cm, and no gap is given where it ends well below the cells' lowest transitions. The index is at 633 nm, from ε∞ in a finite field, with that spectrum's dispersion.", "check_against_measurements": {"summary": "Against measurements on dense films and bulk glasses of oxides and oxynitrides, this method's mean error, and its root-mean-square error in a change, were: density 1% low and 5% (45 cases); Young's modulus 18% low and 21% (29 cases); index 1% high and 3% (34 cases); dielectric constant κ 3% low and 37% (76 cases); Tauc gap 13% low and 23% (31 cases, and 1 with no value). Over amorphous materials of all sorts, they were 1% high and 2% for 50 bond lengths, and 1% high and 13% for 53 coordination numbers. No formation energy or thermal conductivity was compared.", "properties": {"density": {"bar": "met", "least_change_taken_as_resolved": "12%"}, "Young's modulus": {"bar": "missed, with an error in a change of 21% (23% among films), against a bar of 11% and 64% for predicting no change", "least_change_taken_as_resolved": "26%"}, "refractive index": {"bar": "missed, with an error in a change of 4.1% among films, against a bar of 3.5% and 19% for predicting no change", "least_change_taken_as_resolved": "7%"}, "dielectric constant κ": {"bar": "missed, with an error in a change of 37% (45% among films), against a bar of 15% and 90% for predicting no change", "least_change_taken_as_resolved": "57%"}, "Tauc gap": {"bar": "missed, with an error in a change of 23%, against a bar of 9% and 39% for predicting no change", "least_change_taken_as_resolved": "26%"}, "mean bond length": {"bar": "missed, with an error in a change of 2.7% among films, against a bar of 2% and 22% for predicting no change", "least_change_taken_as_resolved": "4%"}, "mean coordination number": {"bar": "missed, with an error in a change of 13% (15% among films), against a bar of 10% and 69% for predicting no change", "least_change_taken_as_resolved": "17%"}}}, "atoms_in_the_cell": {"Al": 30, "O": 65, "Ta": 8}, "density_g_per_cm3": 4.76, "youngs_modulus_gpa": 148.202, "mean_coordination": 5.0, "mean_bond_length_angstrom": 1.862, "formation_energy_ev_per_atom": -3.164, "bulk_modulus_gpa": 108.596, "shear_modulus_gpa": 58.231, "failures": [], "structure_from_the_learned_potential": {"cubic_cell_side_angstrom": 10.485, "positions_angstrom": {"Al": [[4.451, 1.625, 1.709], [9.662, 4.532, 0.78], [3.885, 4.157, 10.248], [9.389, 3.844, 4.877], [7.006, 4.022, 9.647], [9.777, 9.479, 1.632], [5.37, 2.574, 5.066], [7.173, 4.417, 6.726], [7.906, 8.69, 3.524], [0.889, 9.004, 9.832], [9.801, 3.906, 7.857], [8.026, 8.439, 9.746], [6.688, 6.073, 4.789], [6.187, 7.395, 7.204], [10.272, 6.543, 9.049], [2.789, 3.896, 7.226], [2.256, 9.566, 1.613], [2.716, 7.182, 7.777], [7.571, 6.04, 1.801], [2.771, 0.961, 9.615], [10.161, 6.605, 3.066], [6.361, 1.552, 7.55], [5.93, 0.798, 9.972], [2.982, 1.134, 3.85], [1.747, 6.439, 0.811], [4.205, 5.21, 5.321], [5.121, 4.238, 2.67], [6.56, 9.538, 1.387], [0.587, 1.847, 1.56], [1.399, 3.496, 9.533]], "O": [[3.607, 6.633, 1.097], [4.467, 2.151, 3.548], [1.561, 1.983, 10.459], [1.268, 6.003, 2.54], [0.662, 0.065, 1.894], [5.867, 5.723, 6.552], [0.063, 0.808, 5.799], [4.287, 1.246, 10.438], [4.202, 3.421, 1.339], [6.248, 3.007, 6.612], [5.718, 4.408, 4.395], [6.517, 7.565, 8.911], [7.38, 7.536, 0.757], [0.576, 3.698, 1.644], [1.281, 8.164, 0.991], [10.103, 3.768, 9.628], [9.619, 9.065, 10.43], [3.331, 3.273, 8.826], [1.135, 3.519, 7.72], [9.171, 3.027, 6.44], [10.195, 5.684, 7.459], [7.908, 4.804, 0.421], [3.028, 8.485, 2.956], [7.051, 9.913, 10.163], [5.051, 8.593, 0.876], [8.446, 9.76, 4.822], [2.659, 8.749, 6.958], [0.604, 4.292, 4.68], [6.633, 2.303, 9.274], [2.754, 0.21, 5.333], [5.727, 5.864, 1.91], [9.219, 1.992, 1.355], [5.324, 0.3, 8.313], [0.487, 10.16, 8.483], [2.738, 0.692, 7.837], [6.732, 3.336, 2.274], [5.168, 0.987, 5.933], [1.731, 2.216, 3.16], [7.832, 0.739, 7.103], [3.31, 0.375, 2.28], [4.89, 6.765, 4.456], [9.565, 8.206, 2.794], [8.086, 4.989, 5.32], [5.187, 8.639, 6.583], [5.439, 4.95, 9.822], [6.053, 8.921, 3.052], [7.97, 4.501, 8.245], [9.01, 7.619, 8.454], [7.013, 1.571, 4.366], [3.778, 3.485, 5.843], [10.082, 6.607, 4.805], [8.141, 10.103, 2.219], [7.589, 7.449, 6.085], [2.384, 9.888, 10.297], [9.19, 2.381, 3.902], [6.132, 0.908, 1.491], [10.432, 6.081, 0.215], [9.138, 5.323, 2.416], [2.252, 4.921, 10.324], [2.995, 5.704, 6.765], [4.028, 7.146, 8.948], [7.483, 6.916, 3.474], [3.427, 4.795, 3.562], [0.104, 8.638, 6.358], [1.307, 7.442, 8.876]], "Ta": [[7.741, 1.833, 2.52], [1.663, 4.179, 3.212], [8.644, 0.995, 5.476], [4.586, 7.61, 2.738], [5.24, 6.948, 10.324], [9.458, 7.19, 6.407], [4.185, 10.178, 6.814], [1.185, 10.178, 6.803]]}}, "structure_relaxed_by_dft": {"cubic_cell_side_angstrom": 10.477, "positions_angstrom": {"Al": [[4.443, 1.626, 1.709], [9.656, 4.515, 0.786], [3.882, 4.141, 10.23], [9.39, 3.844, 4.87], [7.001, 4.019, 9.644], [9.772, 9.466, 1.633], [5.376, 2.574, 5.056], [7.171, 4.415, 6.722], [7.896, 8.679, 3.532], [0.885, 9.0, 9.823], [9.795, 3.892, 7.852], [8.019, 8.437, 9.737], [6.689, 6.073, 4.782], [6.173, 7.382, 7.195], [10.259, 6.53, 9.044], [2.782, 3.889, 7.206], [2.251, 9.552, 1.617], [2.708, 7.173, 7.765], [7.57, 6.034, 1.802], [2.767, 0.947, 9.614], [10.161, 6.601, 3.073], [6.348, 1.545, 7.535], [5.926, 0.8, 9.967], [2.976, 1.135, 3.848], [1.738, 6.433, 0.808], [4.21, 5.206, 5.318], [5.117, 4.243, 2.661], [6.556, 9.536, 1.393], [0.591, 1.856, 1.564], [1.403, 3.492, 9.517]], "O": [[3.599, 6.646, 1.1], [4.462, 2.145, 3.544], [1.56, 1.977, 10.449], [1.272, 5.998, 2.541], [0.656, 0.07, 1.889], [5.862, 5.712, 6.546], [0.073, 0.812, 5.785], [4.281, 1.257, 10.428], [4.184, 3.422, 1.341], [6.248, 3.005, 6.605], [5.726, 4.401, 4.383], [6.507, 7.566, 8.904], [7.373, 7.528, 0.751], [0.593, 3.701, 1.638], [1.268, 8.156, 0.999], [10.096, 3.758, 9.623], [9.61, 9.055, 10.422], [3.323, 3.273, 8.808], [1.129, 3.511, 7.705], [9.157, 3.023, 6.431], [10.182, 5.671, 7.457], [7.903, 4.801, 0.427], [3.022, 8.489, 2.967], [7.043, 9.905, 10.16], [5.051, 8.586, 0.891], [8.432, 9.759, 4.821], [2.647, 8.743, 6.955], [0.616, 4.286, 4.68], [6.625, 2.305, 9.27], [2.758, 0.211, 5.329], [5.722, 5.862, 1.903], [9.217, 2.027, 1.357], [5.325, 0.289, 8.311], [0.482, 10.167, 8.49], [2.744, 0.69, 7.84], [6.707, 3.328, 2.247], [5.179, 0.988, 5.928], [1.72, 2.209, 3.154], [7.834, 0.742, 7.11], [3.299, 0.379, 2.273], [4.899, 6.757, 4.453], [9.552, 8.197, 2.795], [8.086, 4.99, 5.318], [5.176, 8.622, 6.574], [5.431, 4.944, 9.822], [6.058, 8.917, 3.056], [7.963, 4.501, 8.243], [8.992, 7.604, 8.449], [7.01, 1.607, 4.361], [3.781, 3.478, 5.83], [10.091, 6.609, 4.808], [8.141, 10.108, 2.215], [7.568, 7.444, 6.065], [2.394, 9.863, 10.292], [9.191, 2.376, 3.895], [6.119, 0.903, 1.491], [10.426, 6.066, 0.216], [9.137, 5.316, 2.422], [2.258, 4.919, 10.316], [2.991, 5.699, 6.753], [4.02, 7.129, 8.936], [7.478, 6.904, 3.463], [3.446, 4.805, 3.551], [0.088, 8.639, 6.37], [1.301, 7.433, 8.872]], "Ta": [[7.73, 1.83, 2.513], [1.678, 4.177, 3.207], [8.648, 1.005, 5.482], [4.576, 7.602, 2.734], [5.24, 6.944, 10.317], [9.439, 7.18, 6.409], [4.181, 10.173, 6.804], [1.185, 10.171, 6.806]]}}, "run_times": ["melt and quench on the learned potential PET-MAD-S 1.6 (with VASP's single points, to correct its pressure), 6 runs (98 to 103 atoms): 3,354 to 8,320 s each on 4 vCPUs (AMD EPYC, Intel Xeon).", "r²SCAN+rVV10 relaxation in VASP, 6 runs (98 to 103 atoms): 235 to 746 s each on 16 vCPUs (AMD EPYC, Intel Xeon).", "r²SCAN response to a field in VASP, 4 runs (98 atoms): 525 to 1,123 s each on 16 vCPUs (AMD EPYC, Intel Xeon).", "r²SCAN+rVV10 force constants in VASP, 4 runs (98 atoms): 382 to 597 s each on 16 vCPUs (AMD EPYC, Intel Xeon).", "r²SCAN+rVV10 elastic constants in VASP, 6 runs (98 to 103 atoms): 382 to 869 s each on 16 vCPUs (AMD EPYC, Intel Xeon).", "HSE06 levels in VASP, 4 runs (98 atoms): 122 to 173 s each on 16 vCPUs (AMD EPYC, Intel Xeon).", "r²SCAN optical spectrum in VASP, 4 runs (98 atoms): 388 to 947 s each on 16 vCPUs (AMD EPYC, Intel Xeon)."]}